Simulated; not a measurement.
{"formula": "BaNbSbO6", "space_group": "P-31c", "property": "point defect", "of": {"defect": "interstitial H"}, "method": {"name": "HSE06 supercell at one k-point, with the atoms held where r²SCAN left them after a search in PBEsol, and corrected for its size", "program": "VASP 6.6.1, with our DFT code for the band gap and the permittivities, and pydefect 0.10.1 for the correction"}, "notes": ["Charges from +1 to −1 were calculated, in a supercell of 72 atoms whose images lie 10.7 Å apart. There, at one mean-value k-point, away from Γ, VASP relaxed ten defect structures with PBEsol, and then, with r²SCAN, the best at each charge that the defect held. A relaxation stops, often at its first step in the second functional, once it is predicted to gain under 4 meV more in the first or 8 meV in the second, and that gain is counted. One that runs out of steps may have up to 50 meV left. The size correction (after Kumagai and Oba) uses a static permittivity of 12.2 to 15.5 by axis.", "VASP then ran HSE06 on three of the defect's structures and on the perfect cell, with the atoms held. Those are the states that were stable in r²SCAN or might become so, and the hybrid hasn't tested any other charge. The valence-band top is the perfect cell's highest level, moved by r²SCAN's step from its k-point to the true top, and the gap of 4.2 eV is HSE06's by our DFT code. These values leave out spin–orbit coupling, which hardly changes the ground state's gap.", "Only its likeliest places were calculated, so a lower one may have been missed. Only the nearest neighbours are listed, so longer bonds may be left out.", "In such a compound of Nb, HSE06's gap may be too wide as well as too narrow, and the levels' depths err with it.", "The remaining notes are on the crystal's structure and ground state.", "In a wide-gap oxide of Ti, V, Nb, Ta, Mo or W, the gap in r²SCAN is typically 0 to 15% below the measured edge of absorption, by our tests."], "caution": "Some of these results are doubtful; see the notes after them.", "values": {"host_band_gap_eV": 4.21, "stable_charges": null, "transition_levels": [{"charges": "+1/0", "above_valence_band_eV": null, "below_conduction_band_eV": null}, {"charges": "0/-1", "above_valence_band_eV": null, "below_conduction_band_eV": null}]}, "structure": {"cell": {"a": 5.368, "c": 11.401}, "sites": [["Ba", "2b", 0, 0, 0], ["Nb", "2c", "1/3", "2/3", 0.25], ["Sb", "2d", "2/3", "1/3", 0.25], ["O", "12i", 0.0012, 0.393, 0.6523]], "relaxed_in": "r²SCAN", "starting_structure": "a calculated one from the Alexandria database"}, "ground_state": {"method": "r²SCAN", "program": "our DFT code", "energy_above_hull_meV_per_atom": 47, "magnetic_order": "none"}, "notes_on_the_results": {"notes": ["As the Fermi level rises through the gap, the defect's charge seems to go from +1 to 0, then −1. (+1/0) isn't settled: at a charge of 0, the study in r²SCAN, with self-interaction taken out, traps its electron, and the hybrid binds it less than that study does, and by under 0.6 eV if at all, on a structure from that study. Whatever that state's energy, the charges +1 and −1 cross 3.98 eV above the valence-band top and 0.22 eV below the conduction-band bottom, so the donor level is at least that deep. (0/−1) isn't settled: at a charge of 0, the study in r²SCAN, with self-interaction taken out, traps its electron, and the hybrid binds it less than that study does, and by under 0.6 eV if at all, on a structure from that study. The charge of −1 may not be stable at all, since the state at a charge of 0 may lie lower.", "Counting from the valence-band top, the study from r²SCAN's energies, in the same gap, has (+1/0) at 3.55 eV. That study's energy at a charge of 0 isn't plain r²SCAN's, whose self-interaction tends to spread a carrier. The trapped electron's energy is taken from its orbital, as calculated in the same structure without that carrier.", "At a charge of +1, it has 1 O at 0.99 Å. At a charge of −1, it has 1 O at 1.00 Å.", "With self-interaction taken out, the study in r²SCAN traps an electron 0.65 eV from the conduction-band bottom, at a charge of 0. Methods can differ by half an eV or more on such a carrier, even on one structure.", "These further numbers aren't settled. A state at a charge of 0 isn't counted, since a carrier is bound less than in r²SCAN with its self-interaction taken out. If it is counted, then by HSE06's own states, at +1, 0 and −1, (+1/0) lies 0.29 eV below the conduction-band bottom, and (0/−1) lies 0.15 eV below the conduction-band bottom.", "No starting structure put a second electron into the first one's distortion, so a state with two may lie lower than any here, which would deepen its level or add one."], "on_the_method": {"known_error": "This sort of defect wasn't checked systematically, but donors' levels deeper than 0.1 eV were 0.3 eV from measured ones on average, and anion vacancies' 0.5 eV."}}, "run_times": {"this_property": ["Our DFT code, r²SCAN single point (18 atoms, 48 k-points): 11 s on 4 vCPUs (AMD EPYC).", "Our DFT code, HSE06 single point (18 atoms, 32 k-points): 29 s on 16 vCPUs (AMD EPYC).", "Our DFT code, r²SCAN single point with band energies (18 atoms, 75 k-points, bands at 4 k-points): 9 s on 4 vCPUs (AMD EPYC).", "Our DFT code, r²SCAN DFPT Γ-point phonons, permittivity and Born charges with their ground state (18 atoms, 48 k-points, further k-points of its own for the field's response): 33 s on 16 vCPUs (AMD EPYC).", "pydefect, finite-size charge corrections, 19 runs: 2 to 4 s each on 4 vCPUs, summing to 45 s.", "Its runs, timed or not, include those on the perfect crystal, and the semilocal search for the defect's structures."]}}